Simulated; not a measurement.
{"formula": "LiF", "space_group": "Fm-3m", "property": "the elastic constants, and the bulk, shear and Young's moduli", "method": {"name": "small strains, starting from the crystal as relaxed in revPBE", "program": "our DFT code", "run_in": "revPBE", "as_run": ["Our DFT code strained the relaxed crystal, in revPBE."], "in_general": "The cell is strained slightly along each independent direction, its atoms are relaxed, and the elastic constants are read from the stresses, in the ground state's own method and magnetic order. The moduli are Hill's means for a dense polycrystal at 0 K. They say how a perfect crystal gives at first, and nothing of when it yields or breaks. Our DFT code, VASP or ABINIT gives the forces and stresses, and our own scripts fit the constants to them. Outside our DFT code they also relax the atoms, and they correct VASP's stress for its cutoff."}, "notes": ["Our DFT code strained the relaxed crystal, in revPBE."], "values": {"bulk_modulus_in_GPa": 59, "shear_modulus_in_GPa": 40, "Young's_modulus_in_GPa": 97}, "structure": {"cell": {"a": 4.144}, "sites": [["Li", "4a", 0, 0, 0], ["F", "4b", 0.5, 0.5, 0.5]], "relaxed_in": "revPBE", "starting_structure": "a measured one from the Crystallography Open Database"}, "notes_on_the_results": {"notes": ["Elastic constants in GPa (atoms relaxed under strains of about 1%): C₁₁ = 89.4, C₁₂ = 43.1, C₄₄ = 56.6.", "A polycrystal, by Hill's mean: bulk modulus 58.5 GPa, shear modulus 39.5 GPa, Young's modulus 96.8 GPa, Poisson's ratio 0.22."]}, "run_times": {"this_calculation": ["Our DFT code, revPBE relaxation in a fixed cell for the elastic constants, 2 runs (2 atoms, 10×10×10 k-mesh, 1 step): 1 to 2 s each on 4 vCPUs (Intel Xeon)."]}}